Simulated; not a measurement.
{"formula": "TiCrMnAl", "space_group": "F-43m", "property": "magnetic moments under pressure", "method": {"name": "r²SCAN, from cells of slightly less and more volume with the shape and atoms relaxed, at 0 K", "program": "dft", "known_error": "In our tests of r²SCAN on three strongly magnetic metals, the net moment's fall with pressure was within 12% of the measured one in two of them, but three times too small in YFe₂, and in 29 crystals whose d ln m/d ln V was 1 or more, another meta-GGA found no magnetic order in half, and typically differed by a factor of two in the rest."}, "notes": ["r²SCAN can give V, Cr or Mn moments that are too large, or that the real metal lacks, and may then make it far too soft. In one test, on ten metals in which a third or more of the atoms were of those elements and had at least 1 μB, three bulk moduli were 24 to 43% below the measured ones, and the rest within 18%.", "The remaining notes are on the crystal's structure and ground state.", "r²SCAN puts the magnetic metals Cr, Fe and Co too low in energy beside many of their compounds, so one that has been made can seem unstable, most of all where that element is among its competing phases.", "r²SCAN can give a metal moments that are too large, or that the real one lacks, and can choose the wrong order."], "caution": "The crystal's structure or ground state is in some doubt; see the notes after the results.", "values": {"log_moment_slope_with_log_volume": 1.21, "hydrostatic_bulk_modulus_GPa": 139}, "structure": {"cell": {"a": 6.049}, "sites": [["Ti", "4a", 0, 0, 0], ["Cr", "4c", 0.25, 0.25, 0.25], ["Mn", "4d", 0.75, 0.75, 0.75], ["Al", "4b", 0.5, 0.5, 0.5]], "relaxed_in": "r²SCAN", "starting_structure": "a calculated one from the Open Quantum Materials Database"}, "ground_state": {"method": "r²SCAN", "program": "dft", "energy_above_hull_meV_per_atom": 75, "magnetic_order": "ferrimagnetic", "kind_of_order_is_decided_in_this_method": false}, "notes_on_the_results": {"notes": ["With 2% less and more volume (steps of 0.02 in ln V), and the shape and atoms relaxed, in the same magnetic order, the pressure changes by +2.91 and −2.65 GPa, which is a bulk modulus of 139 GPa.", "The integral of the spin density's size, which is 1.45 μB per atom, changes by −2.34% when squeezed and by +2.50% when stretched, so d ln m/d ln V is 1.21. The net moment changes by −0.002 and +0.002 μB per formula unit.", "The remaining notes are on the crystal's structure and ground state.", "The magnetic order is undecided, since the lowest states are too close to rank with confidence.", "In its magnetic order, a distortion shifts atoms by up to 0.05 Å, which is averaged out in the structure that is given."]}, "run_times": {"this_property": ["r²SCAN relaxation in a fixed cell, 3 runs (16 atoms, 500 k-points, spin-polarised, 4 steps): 40 to 68 s each on 16 vCPUs, summing to 2.8 min."]}}